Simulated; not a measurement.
{"formula": "TlCaCrCl6", "space_group": "P-31c", "property": "Bader charges", "method": {"name": "r²SCAN+U+rVV10 (U = 1 eV on Cr), with Bader's analysis of the density", "program": "our DFT code", "known_error": "In our tests on over 100 crystals, our DFT code's and VASP's mean charges of an element differed by 0.01 e in the median, and by about 0.3 e at most, in perchlorates, where our DFT code's match a calculation with all the electrons."}, "notes": ["A Bader charge is not an oxidation state: in a salt it's usually smaller, and in an alloy it also counts how the atoms share the space.", "Our own script averages the atoms' charges, and gives any maximum of the density on a bond between two like atoms of a non-metal or metalloid to those atoms.", "The values leave out spin–orbit coupling.", "The remaining notes are on the crystal's structure and ground state.", "In our tests on five chlorides and bromides, the gap in r²SCAN with a U was up to 1.5 eV too narrow.", "r²SCAN+U+rVV10 can choose the wrong magnetic order, or give one to a crystal that really has none."], "caution": "The crystal's structure or ground state is in some doubt; see the notes after the results.", "structure": {"cell": {"a": 6.702, "c": 13.169}, "sites": [["Tl", "2b", 0, 0, 0], ["Ca", "2c", "1/3", "2/3", 0.25], ["Cr", "2d", "2/3", "1/3", 0.25], ["Cl", "12i", 0.0398, 0.3892, 0.6443]], "relaxed_in": "r²SCAN+U+rVV10 (U = 1 eV on Cr)", "starting_structure": "a calculated one from the Alexandria database"}, "values": {"mean_charges_e": {"Tl": 0.8, "Ca": 1.6, "Cr": 1.67, "Cl": -0.68}, "mean_basin_volumes_Å3": {"Tl": 32.2, "Ca": 13.2, "Cr": 9.2, "Cl": 32.4}}, "ground_state": {"method": "r²SCAN+U+rVV10", "program": "our DFT code", "energy_above_hull_meV_per_atom": 49, "magnetic_order": "antiferromagnetic", "kind_of_order_is_decided_in_this_method": false}, "notes_on_the_results": {"notes": ["The basins leave out 3% of the cell, where the density is under 0.001 electrons per bohr³.", "The remaining notes are on the crystal's structure and ground state.", "The magnetic order is undecided, since the lowest states are too close to rank with confidence."]}, "run_times": {"this_property": ["Our DFT code, r²SCAN+U+rVV10 single point with Bader charges (36 atoms, 54 k-points, spin-polarised): 1.9 min on 16 vCPUs (Intel Xeon)."]}}